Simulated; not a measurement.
{"fragment": "CH3CCH", "formula": "C3H4", "face": "CoSi₂(110)", "about": "Part of a network of reactions for the thermal atomic layer deposition of CoSi2 on itself. The slab was cut from the crystal at rev-vdW-DF2's lattice (a = 5.349 Å), and is 7.6 Å thick, with its lowest 60% of atoms held and Co and Si outermost. In rev-vdW-DF2 its surface energy is 16% above that of the lowest face that was tried, (111), at chemical potentials midway between those of the film's equilibria with its two neighbouring solids. In rev-vdW-DF2's tests of this slab with Cl, CO and an adatom, a finer k-mesh than the energies' moved an energy of adsorption by up to 0.03 eV (1.8%), a wider cell (where the site was the same) by 0.02 eV (1.3%), and more held layers by 0.03 eV (1.8%), where the percentages are of those energies' mean size.", "method": "Plane-wave PAW DFT. rev-vdW-DF2 made the structures and vibrations, from starts that learned potentials proposed, and r²SCAN+rVV10, optB88-vdW and RPBE are single points on those structures. optB88-vdW is close kin to rev-vdW-DF2, so their agreement shows little, and RPBE has no dispersion, so it binds large fragments too weakly. A star marks what is adsorbed. Each fragment is alone in its cell on a clean face, where a film that grows is crowded and rough. Energies are electronic, with no zero-point energy unless they say so. The slab is Co30Si60, with its lowest 54 atoms held, in a cell of 1.21 nm² by 25 Å, with a dipole correction. Its k-mesh is 2×2 shifted for structures and 3×3 shifted for energies, which are extrapolated from a Gaussian smearing of 0.2 eV. Each energy had a search for lower electronic states. rev-vdW-DF2's also tested for a magnet, and the other methods have spin only where it found one. Free molecules and solids were relaxed in rev-vdW-DF2 too, in cells and meshes of their own, and each method has one cutoff for them and the slab. Atoms count as bonded within 1.22 times the sum of their covalent radii plus 0.1 Å, and hollows of different stacking aren't told apart. Wavenumbers are with the slab held still, so by the reduced mass the stretch of a bond to one of its atoms is too low, by up to about half where that atom is much the lighter.", "search": "The learned potential PET-MAD relaxed 112 starts, which were made by docking it at random sites. It then tried 64 changes to the lowest. Another learned potential relaxed 144 more starts. DFT relaxed 2 of the proposed structures.", "known_errors": ["Against 9 binding energies of H, O and small molecules on Ru, Rh and Ir, derived from measurements, the mean absolute error was 0.33 eV (29% of the mean size) in rev-vdW-DF2, 0.49 (43%) in r²SCAN+rVV10, 0.33 (29%) in optB88-vdW and 0.29 (25%) in RPBE. In rev-vdW-DF2, all of them were too strong. RPBE's error is mostly that of NH₃ and two alkanes, which it binds too weakly or not at all. In rev-vdW-DF2, 7 differences between them of over 0.2 eV (0.61 on average) were 25% off, and 100% had the right sign. So rev-vdW-DF2 missed our pass mark (0.2 eV and 25%, with differences under 50% off and 85% right in sign). Trends between faces are barely tested. No measured case had a halogen, a precursor or a large ligand, or was on Mo or a compound.", "A random 75 early fragments were searched again, about three times as hard and from another seed. In rev-vdW-DF2 that found a state over 0.1 eV lower (3% of a mean formation energy) in 6 of them, by at most 0.8 eV. The larger ones among them had had about 50 to 65 starts on PET-MAD, where later ones have 112."], "adsorption_energy_eV": {"reaction": "CH3CCH(g) → CH3CCH*", "rev-vdW-DF2": -2.52, "r²SCAN+rVV10": -2.87, "optB88-vdW": -2.44, "RPBE": -1.69, "range": "1.18 eV, 50% of their mean size (0.43 eV without RPBE)", "signs": "agree"}, "formation_energy_eV": {"reaction": "3 CH4(g) → CH3CCH* + 4 H2(g)", "rev-vdW-DF2": 2.31, "r²SCAN+rVV10": 2.44, "optB88-vdW": 2.33, "RPBE": 3.27, "range": "0.96 eV, 37% of their mean size (0.13 eV without RPBE)", "signs": "agree"}, "desorption": {"about": "Whole, by detailed balance with an ideal gas, assuming that every collision sticks with no barrier, on 15 sites a nm². It may react sooner. The adsorbate's atoms vibrate harmonically on a rigid slab, with imaginary modes and those under 50 cm⁻¹ raised to that, which understates the entropy of what is loosely bound.", "°C": [200, 300, 400], "rev-vdW-DF2_zero_point_change_on_adsorbing_eV": 0.09, "free_energy_of_adsorption_at_10_Pa_eV": {"rev-vdW-DF2": [-1.15, -0.88, -0.6], "r²SCAN+rVV10": [-1.5, -1.22, -0.95], "optB88-vdW": [-1.07, -0.8, -0.52], "RPBE": [-0.32, -0.05, 0.23]}, "log10_rate_constant_per_s": {"rev-vdW-DF2": [-8.2, -3.6, -0.5], "r²SCAN+rVV10": [-11.9, -6.7, -3.1], "optB88-vdW": [-7.3, -2.9, 0.1], "RPBE": [0.7, 3.6, 5.7], "range": [12.6, 10.3, 8.8], "range_without_RPBE": [4.6, 3.8, 3.2]}}, "in_rev-vdW-DF2": {"bonded": "C to 1 Co and 1 Si (×2)", "bonds_to_the_slab_Å": {"C1–Si(s)": [1.88], "C1–Co(s)": [2.07], "C3–Si(s)": [1.9], "C3–Co(s)": [2.11]}, "own_bonds_Å": {"C1–H2": 1.1, "C1–C3": 1.41, "C3–C4": 1.52, "C4–H5": 1.1, "C4–H6": 1.1, "C4–H7": 1.1}, "bader_charge_e": -1.44, "bader_charges_e": {"C1": -0.81, "H2": 0.04, "C3": -0.74, "C4": 0.03, "H5": 0.01, "H6": 0.01, "H7": 0.02}, "work_function_eV": {"clean": 5.09, "with_it": 4.75}, "d_band_centre_of_the_bonded_atoms_when_clean_eV": -1.17, "largest_move_of_a_slab_atom_Å": 0.14, "wavenumbers_cm-1": "114 155 216 279 332 426 439 670 819 943 995 1041 1201 1306 1350 1420 1425 2918 2955 2979 2995", "poses_and_their_eV_above_it_on_the_structures_mesh": [["C to 1 Co and 1 Si (×2)", 0.0], ["C to 1 Co and 1 Si (×2)", 0.02]], "structure_Å": "C1 0.00 0.00 1.46; H2 0.12 0.57 2.39; C3 0.48 -1.32 1.51; C4 0.99 -1.85 2.83; H5 1.82 -2.57 2.69; H6 1.34 -1.04 3.49; H7 0.18 -2.39 3.35; Co(s) 1.52 -0.20 0.07; Si(s) -0.50 1.11 0.03; Si(s) 0.77 -2.48 0.03"}, "run_times": ["a search for a fragment's poses with the learned potential PET-MAD (97 atoms): 674 s on 16 vCPUs (Intel Xeon).", "relaxations with a learned potential, and not DFT (97 atoms): 20 s on one shared H100.", "rev-vdW-DF2 relaxation of a slab, 3 runs (90 to 97 atoms): 25 to 98 s each on 16 vCPUs (AMD EPYC, Intel Xeon).", "rev-vdW-DF2 single point on a slab, with a search for lower electronic states, 3 runs (90 to 97 atoms): 59 to 517 s each on 16 vCPUs (AMD EPYC, Intel Xeon).", "r²SCAN+rVV10 single point on a slab, with a search for lower electronic states, 2 runs (90 to 97 atoms): 132 to 324 s each on 16 vCPUs (AMD EPYC, Intel Xeon).", "optB88-vdW single point on a slab, with a search for lower electronic states, 2 runs (90 to 97 atoms): 57 to 154 s each on 16 vCPUs (AMD EPYC, Intel Xeon).", "RPBE single point on a slab, with a search for lower electronic states, 2 runs (90 to 97 atoms): 38 to 168 s each on 16 vCPUs (AMD EPYC, Intel Xeon).", "rev-vdW-DF2 force constants of an adsorbate by finite differences in the DFT code, 2 runs (97 atoms): 348 to 790 s each on 16 vCPUs (AMD EPYC, Intel Xeon)."]}